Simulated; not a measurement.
{"formula": "Ta2NiTe6", "space_group": "C2/m", "property": "electric field gradients and quadrupole couplings", "method": {"name": "r²SCAN+rVV10", "program": "our DFT code", "known_error": "In our tests on 74 crystals, 83 quadrupole couplings of various elements lay typically 10% from the measured ones, and within 25% four times in five, though small ones can be far off."}, "notes": ["The gradients are for atoms at rest. Vzz is the tensor's principal value of largest size. A coupling is the size of eQVzz/h, for the isotope's tabulated quadrupole moment Q (Stone, IAEA, INDC(NDS)-0833, 2021). A site's number counts its element's sites in the structure's order.", "Spin–orbit coupling is left out, which can move the gradients at and beside Ta and Te. In our tests it moved some heavy elements' by next to nothing, and Bi's in Bi₂Se₃ by over half.", "The gradient at Ni is less sure than the known error says. In our repeats of gradients over 0.3 × 10²¹ V/m² that passed our other checks, our DFT code's and VASP's sizes differed by over a quarter at 17 of 48 sites of Ni and 12 of 44 of Ir, against 4% of all others."], "caution": "Some of these results are doubtful; see the notes after them.", "values": {"sites": {"Ni": {"Vzz_1e21_V_per_m2": -8.1, "asymmetry": 0.22, "Vzz_axis": "along b", "isotope": "61Ni", "quadrupole_coupling_size_MHz": 31.7, "highest_NQR_line_MHz": 16.0}, "Ta": {"Vzz_1e21_V_per_m2": 7.43, "asymmetry": 0.28, "isotope": "181Ta", "quadrupole_coupling_size_MHz": 569, "highest_NQR_line_MHz": 121}, "Te1": {"Vzz_1e21_V_per_m2": -23.4, "asymmetry": 0.38}, "Te2": {"Vzz_1e21_V_per_m2": 15.2, "asymmetry": 0.54}, "Te3": {"Vzz_1e21_V_per_m2": -10.9, "asymmetry": 0.18}}}, "structure": {"cell": {"a": 13.708, "b": 3.609, "c": 11.201, "beta": 118.3}, "sites": [["Ni", "2a", 0, 0, 0], ["Ta", "4i", 0.3275, 0, 0.7164], ["Te", "4i", -0.0017, 0, 0.2237], ["Te", "4i", 0.2068, 0, 0.1168], ["Te", "4i", 0.3386, 0, 0.4609]], "relaxed_in": "r²SCAN+rVV10", "starting_structure": "a guess, made by putting other elements into a structure that a learned potential had relaxed, and scaling its cell"}, "ground_state": {"method": "r²SCAN+rVV10", "program": "our DFT code", "energy_above_hull_meV_per_atom": 57, "magnetic_order": "none"}, "notes_on_the_results": {"notes": ["By Löwdin's projections, Ni's d orbitals hold 8.92 electrons, and dxy + dx²−y² − (dxz + dyz)/2 − dz² is −0.47, with z along the axis of Vzz. These counts move charge from anions to cations, so they compare only between sites with like neighbours, and to about 0.03 electron. A positive imbalance makes Vzz more positive, but uneven p orbitals, which aren't counted, often outweigh it.", "At Ta, Te1, Te2 and Te3, a coarser mesh of k-points may change the gradient by up to a quarter, or by 0.04 × 10²¹ V/m² where it is small."]}, "run_times": {"this_property": ["Our DFT code, r²SCAN+rVV10 single point with electric field gradients, 2 runs (9 atoms): 23 s (800 k-points) and 49 s (1,728 k-points) on 16 vCPUs.", "Our DFT code, r²SCAN+rVV10 single point (9 atoms, 400 k-points): 23 s on 16 vCPUs (AMD EPYC).", "Together these used 25 vCPU-minutes."]}}